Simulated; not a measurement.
{"formula": "ZnFeP2O7", "space_group": "P-1", "property": "infrared spectrum", "method": {"name": "r²SCAN+U (U = 2.5 eV on Fe), from the harmonic vibrations at Γ and the Born charges, with those charges from Berry phases, and with the electronic permittivity in HSE06", "program": "dft", "known_error": "In our tests of r²SCAN on 200 measured infrared and Raman lines of 41 crystals, half of the frequencies were within 1.6% and nine in ten within 7%, soft ones worst, but no intensity was compared with a measurement; none of those tests was on a magnet."}, "notes": ["In our tests HSE06's electronic permittivity was 5% below the measured one in MnO, and 7 to 25% below PBEsol+U's in four oxides.", "By symmetry, the optical modes are 33Ag, seen in Raman spectra alone; and 30Au, seen in infrared spectra alone.", "Only a few kinds of bond are examined in naming a mode's motion, so it may also stretch others.", "The lines are at their harmonic, transverse frequencies. Stability away from Γ wasn't calculated. Intensities are areas, averaged over directions and for a mole of the formula as it's written. A relative one has the largest as 100, and is null where symmetry forbids the line. Only the main shares of the kinetic energy are given.", "The remaining notes are on the crystal's structure and ground state.", "In our tests on oxides, the gap in r²SCAN with a U missed measured ones by 0.5 eV on average, and was about as often too wide as too narrow.", "r²SCAN+U can choose the wrong magnetic order, or give one to a crystal that really has none."], "structure": {"cell": {"a": 5.554, "b": 6.318, "c": 7.366, "alpha": 82.27, "beta": 86.44, "gamma": 72.38}, "sites": [["Zn", "2i", 0.1776, 0.3455, 0.3446], ["Fe", "2i", 0.2337, 0.8444, 0.8056], ["P", "2i", 0.2795, 0.8024, 0.3898], ["P", "2i", 0.3032, 0.3177, 0.9081], ["O", "2i", 0.1158, 0.6456, 0.4275], ["O", "2i", 0.1239, 0.0431, 0.3315], ["O", "2i", 0.1387, 0.5509, 0.8333], ["O", "2i", 0.1829, 0.1367, 0.8935], ["O", "2i", 0.3958, 0.3124, 0.0997], ["O", "2i", 0.4443, 0.7232, 0.2148], ["O", "2i", 0.4481, 0.7839, 0.5509]], "relaxed_in": "r²SCAN+U (U = 2.5 eV on Fe)", "starting_structure": "a calculated one from the Materials Project"}, "values": {"infrared_active_lines": 30, "strongest_line_cm-1": 1050, "its_intensity_km_per_mol": 1747, "total_intensity_km_per_mol": 8450, "highest_polar_longitudinal_frequency_cm-1": 1240, "lines": [{"frequency_cm-1": 58, "symmetry": "Ag", "relative_intensity": null, "raman_active": true, "kinetic_energy": "O 44%, Fe 33%, Zn 15%"}, {"frequency_cm-1": 104, "symmetry": "Ag", "relative_intensity": null, "raman_active": true, "kinetic_energy": "O 52%, Fe 23%, P 15%"}, {"frequency_cm-1": 112, "symmetry": "Au", "relative_intensity": 2, "raman_active": false, "kinetic_energy": "Fe 41%, Zn 27%, O 26%"}, {"frequency_cm-1": 112, "symmetry": "Ag", "relative_intensity": null, "raman_active": true, "kinetic_energy": "Zn 83%"}, {"frequency_cm-1": 123, "symmetry": "Ag", "relative_intensity": null, "raman_active": true, "kinetic_energy": "O 61%, Zn 18%"}, {"frequency_cm-1": 124, "symmetry": "Au", "relative_intensity": 6, "raman_active": false, "kinetic_energy": "Zn 52%, O 37%"}, {"frequency_cm-1": 137, "symmetry": "Au", "relative_intensity": 0, "raman_active": false, "kinetic_energy": "O 32%, Zn 31%, Fe 26%"}, {"frequency_cm-1": 144, "symmetry": "Ag", "relative_intensity": null, "raman_active": true, "kinetic_energy": "O 30%, Fe 28%, Zn 27%"}, {"frequency_cm-1": 150, "symmetry": "Au", "relative_intensity": 3, "raman_active": false, "kinetic_energy": "O 77%, Zn 19%", "motion": "bends P₂O₇ groups"}, {"frequency_cm-1": 158, "symmetry": "Ag", "relative_intensity": null, "raman_active": true, "kinetic_energy": "Zn 42%, O 32%, Fe 19%"}, {"frequency_cm-1": 171, "symmetry": "Ag", "relative_intensity": null, "raman_active": true, "kinetic_energy": "Zn 51%, O 23%"}, {"frequency_cm-1": 179, "symmetry": "Ag", "relative_intensity": null, "raman_active": true, "kinetic_energy": "Fe 35%, O 35%, P 18%"}, {"frequency_cm-1": 183, "symmetry": "Au", "relative_intensity": 8, "raman_active": false, "kinetic_energy": "Zn 41%, O 34%, Fe 21%"}, {"frequency_cm-1": 193, "symmetry": "Au", "relative_intensity": 6, "raman_active": false, "kinetic_energy": "O 62%, Fe 26%"}, {"frequency_cm-1": 196, "symmetry": "Ag", "relative_intensity": null, "raman_active": true, "kinetic_energy": "O 53%, Fe 41%"}, {"frequency_cm-1": 197, "symmetry": "Au", "relative_intensity": 5, "raman_active": false, "kinetic_energy": "O 67%, Fe 18%"}, {"frequency_cm-1": 208, "symmetry": "Ag", "relative_intensity": null, "raman_active": true, "kinetic_energy": "O 84%", "motion": "turns P₂O₇ groups"}, {"frequency_cm-1": 211, "symmetry": "Au", "relative_intensity": 4, "raman_active": false, "kinetic_energy": "O 80%"}, {"frequency_cm-1": 223, "symmetry": "Ag", "relative_intensity": null, "raman_active": true, "kinetic_energy": "O 61%, P 20%"}, {"frequency_cm-1": 224, "symmetry": "Au", "relative_intensity": 4, "raman_active": false, "kinetic_energy": "O 67%, P 18%", "motion": "turns P₂O₇ groups"}, {"frequency_cm-1": 262, "symmetry": "Au", "relative_intensity": 11, "raman_active": false, "kinetic_energy": "O 47%, Fe 37%"}, {"frequency_cm-1": 264, "symmetry": "Ag", "relative_intensity": null, "raman_active": true, "kinetic_energy": "O 70%, P 19%"}, {"frequency_cm-1": 280, "symmetry": "Ag", "relative_intensity": null, "raman_active": true, "kinetic_energy": "O 68%", "motion": "turns P₂O₇ groups"}, {"frequency_cm-1": 311, "symmetry": "Au", "relative_intensity": 7, "raman_active": false, "kinetic_energy": "O 72%", "motion": "bends P₂O₇ groups"}, {"frequency_cm-1": 327, "symmetry": "Au", "relative_intensity": 0, "raman_active": false, "kinetic_energy": "O 70%"}, {"frequency_cm-1": 339, "symmetry": "Ag", "relative_intensity": null, "raman_active": true, "kinetic_energy": "O 67%, P 19%", "motion": "stretches Zn–O"}, {"frequency_cm-1": 343, "symmetry": "Ag", "relative_intensity": null, "raman_active": true, "kinetic_energy": "O 74%", "motion": "bends P₂O₇ groups"}, {"frequency_cm-1": 347, "symmetry": "Au", "relative_intensity": 13, "raman_active": false, "kinetic_energy": "O 72%, Fe 21%", "motion": "stretches Fe–O"}, {"frequency_cm-1": 376, "symmetry": "Ag", "relative_intensity": null, "raman_active": true, "kinetic_energy": "O 85%", "motion": "bends P₂O₇ groups"}, {"frequency_cm-1": 392, "symmetry": "Au", "relative_intensity": 0, "raman_active": false, "kinetic_energy": "O 92%", "motion": "bends P₂O₇ groups"}, {"frequency_cm-1": 393, "symmetry": "Ag", "relative_intensity": null, "raman_active": true, "kinetic_energy": "O 92%", "motion": "bends P₂O₇ groups"}, {"frequency_cm-1": 414, "symmetry": "Au", "relative_intensity": 2, "raman_active": false, "kinetic_energy": "O 86%", "motion": "bends P₂O₇ groups"}, {"frequency_cm-1": 415, "symmetry": "Ag", "relative_intensity": null, "raman_active": true, "kinetic_energy": "O 90%", "motion": "bends P₂O₇ groups"}, {"frequency_cm-1": 424, "symmetry": "Au", "relative_intensity": 6, "raman_active": false, "kinetic_energy": "O 87%", "motion": "bends P₂O₇ groups"}, {"frequency_cm-1": 426, "symmetry": "Ag", "relative_intensity": null, "raman_active": true, "kinetic_energy": "O 86%", "motion": "bends P₂O₇ groups"}, {"frequency_cm-1": 451, "symmetry": "Ag", "relative_intensity": null, "raman_active": true, "kinetic_energy": "O 97%", "motion": "bends P₂O₇ groups"}, {"frequency_cm-1": 490, "symmetry": "Au", "relative_intensity": 0, "raman_active": false, "kinetic_energy": "O 84%", "motion": "bends P₂O₇ groups"}, {"frequency_cm-1": 514, "symmetry": "Au", "relative_intensity": 15, "raman_active": false, "kinetic_energy": "O 64%, P 32%", "motion": "bends P₂O₇ groups"}, {"frequency_cm-1": 524, "symmetry": "Ag", "relative_intensity": null, "raman_active": true, "kinetic_energy": "O 63%, P 34%", "motion": "bends P₂O₇ groups"}, {"frequency_cm-1": 525, "symmetry": "Au", "relative_intensity": 12, "raman_active": false, "kinetic_energy": "O 70%, P 28%", "motion": "bends P₂O₇ groups"}, {"frequency_cm-1": 536, "symmetry": "Au", "relative_intensity": 29, "raman_active": false, "kinetic_energy": "O 75%, P 24%", "motion": "bends P₂O₇ groups"}, {"frequency_cm-1": 547, "symmetry": "Ag", "relative_intensity": null, "raman_active": true, "kinetic_energy": "O 73%, P 25%", "motion": "bends P₂O₇ groups"}, {"frequency_cm-1": 555, "symmetry": "Ag", "relative_intensity": null, "raman_active": true, "kinetic_energy": "O 75%, P 22%", "motion": "bends P₂O₇ groups"}, {"frequency_cm-1": 566, "symmetry": "Au", "relative_intensity": 2, "raman_active": false, "kinetic_energy": "O 78%, P 21%", "motion": "bends P₂O₇ groups"}, {"frequency_cm-1": 575, "symmetry": "Au", "relative_intensity": 15, "raman_active": false, "kinetic_energy": "O 76%, P 23%", "motion": "bends P₂O₇ groups"}, {"frequency_cm-1": 577, "symmetry": "Ag", "relative_intensity": null, "raman_active": true, "kinetic_energy": "O 77%, P 21%", "motion": "bends P₂O₇ groups"}, {"frequency_cm-1": 586, "symmetry": "Ag", "relative_intensity": null, "raman_active": true, "kinetic_energy": "O 69%, P 30%", "motion": "bends P₂O₇ groups"}, {"frequency_cm-1": 712, "symmetry": "Au", "relative_intensity": 3, "raman_active": false, "kinetic_energy": "P 61%, O 39%", "motion": "stretches P–O symmetrically"}, {"frequency_cm-1": 718, "symmetry": "Ag", "relative_intensity": null, "raman_active": true, "kinetic_energy": "P 60%, O 40%", "motion": "stretches P–O symmetrically"}, {"frequency_cm-1": 934, "symmetry": "Au", "relative_intensity": 56, "raman_active": false, "kinetic_energy": "O 86%", "motion": "stretches P–O"}, {"frequency_cm-1": 945, "symmetry": "Ag", "relative_intensity": null, "raman_active": true, "kinetic_energy": "O 85%, P 15%", "motion": "stretches P–O"}, {"frequency_cm-1": 1034, "symmetry": "Au", "relative_intensity": 20, "raman_active": false, "kinetic_energy": "O 76%, P 24%", "motion": "stretches P–O"}, {"frequency_cm-1": 1042, "symmetry": "Ag", "relative_intensity": null, "raman_active": true, "kinetic_energy": "O 76%, P 24%", "motion": "stretches P–O"}, {"frequency_cm-1": 1050, "symmetry": "Au", "relative_intensity": 100, "raman_active": false, "kinetic_energy": "O 58%, P 42%", "motion": "stretches P–O antisymmetrically"}, {"frequency_cm-1": 1054, "symmetry": "Ag", "relative_intensity": null, "raman_active": true, "kinetic_energy": "O 62%, P 38%", "motion": "stretches P–O antisymmetrically"}, {"frequency_cm-1": 1074, "symmetry": "Au", "relative_intensity": 74, "raman_active": false, "kinetic_energy": "O 71%, P 29%", "motion": "stretches P–O antisymmetrically"}, {"frequency_cm-1": 1080, "symmetry": "Ag", "relative_intensity": null, "raman_active": true, "kinetic_energy": "O 66%, P 34%", "motion": "stretches P–O antisymmetrically"}, {"frequency_cm-1": 1083, "symmetry": "Au", "relative_intensity": 35, "raman_active": false, "kinetic_energy": "O 82%, P 18%", "motion": "stretches P–O antisymmetrically"}, {"frequency_cm-1": 1098, "symmetry": "Ag", "relative_intensity": null, "raman_active": true, "kinetic_energy": "O 71%, P 29%", "motion": "stretches P–O antisymmetrically"}, {"frequency_cm-1": 1103, "symmetry": "Ag", "relative_intensity": null, "raman_active": true, "kinetic_energy": "O 72%, P 28%", "motion": "stretches P–O antisymmetrically"}, {"frequency_cm-1": 1121, "symmetry": "Au", "relative_intensity": 27, "raman_active": false, "kinetic_energy": "O 61%, P 39%", "motion": "stretches P–O antisymmetrically"}, {"frequency_cm-1": 1142, "symmetry": "Ag", "relative_intensity": null, "raman_active": true, "kinetic_energy": "O 60%, P 40%", "motion": "stretches P–O antisymmetrically"}, {"frequency_cm-1": 1162, "symmetry": "Au", "relative_intensity": 19, "raman_active": false, "kinetic_energy": "O 60%, P 40%", "motion": "stretches P–O antisymmetrically"}]}, "ground_state": {"method": "r²SCAN+U", "program": "dft", "energy_above_hull_meV_per_atom": 6, "magnetic_order": "antiferromagnetic"}, "notes_on_the_results": {"notes": ["The Born charges, as means over directions and each element's atoms, are 2.48 for Zn, 2.38 for Fe, 3.89 for P and −1.81 for O. A line's dipole needn't follow from the mean Born charges, since their principal values run from 1.90 to 2.81 for Fe and from −3.87 to −1.03 for O."]}, "run_times": {"this_property": ["r²SCAN+U finite-difference Γ-point phonons with their ground state (44 atoms, 24 k-points, spin-polarised): 47 min on 16 vCPUs (AMD EPYC).", "r²SCAN+U single point with Berry-phase polarisation, 67 runs (44 atoms, 36 k-points, spin-polarised): 26 s to 2.4 min each on 16 vCPUs, summing to 65 min.", "HSE06 single point (44 atoms, 8 k-points, spin-polarised): 6.3 min on 16 vCPUs (AMD EPYC).", "HSE06 DFPT permittivity and Born charges with their ground state (44 atoms, 8 k-points, spin-polarised): 38 min on 32 vCPUs (Intel Xeon).", "Together these used 52 vCPU-hours."]}}